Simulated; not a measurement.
{"series": "A molecule breaks one of a surface atom's bonds (the etchant: HF; the proton's relay: none; the surface: amorphous Si₃N₄ with 4.3 NH₂ and 4.3 NH per nm²; the site: 2; the atom's end groups at first: F; the kind of bond: one to the solid; the earlier steps' gas: HF)", "what_changes": "the number of earlier steps on that atom, and where an atom has unlike bonds the one that breaks", "about": "These values are gathered from the members' own records, and the series may have further members that aren't given here. A pair of members is compared in the methods that have both. The methods disagree on it if two put it in opposite orders, each by more than any stated margin, and it's otherwise too close to tell if one is within that margin. Signs are counted likewise. A percentage is null where the mean size is within the margin. Agreement between methods doesn't show that they're right.", "quantities": [{"quantity": "the barrier from the lowest earlier minimum on the surface to the saddle, in eV", "methods_and_checks": ["Plane-wave PAW DFT on slabs in VASP 6.6.1, with no zero-point terms. A learned potential proposed the structures, r²SCAN+rVV10 converged them, and any other method is a single point on those. Where 17 saddles from the same search were set against experiments, mostly for small molecules on silicon and metals, r²SCAN+rVV10's energy from the gas was off by 0.38 eV on average (70% of their mean size), and too low in 16. Against seven measured activation energies of eliminations from silanes, halodisilanes and germanes in the gas, r²SCAN+rVV10 with zero-point terms was off by 0.18 eV on average (8%), and missed our mark on the changes between like reactions (0.28 eV off, or about 100% of their mean size). On those molecules ωB97M-V (7%) and CCSD(T) (5%) met our marks. The highest step of one atom's removal didn't predict the measured activation energies of eight whole etches of Si and SiO₂, and missed our mark. Three of those, all by halogens or their atoms, had a stage for which no path to a stable product was found, and the other five were off by 0.8 eV on average (about 80%). These checks, and any counts of repeated searches, are from calculations in our DFT code, another code. The quickest 26 of 28 steps that were searched afresh in both codes had the same sort of outcome, though in one a search found only a part of the path. Their r²SCAN+rVV10 barriers and other energies differed by a mean 0.018 eV (under 2%), and by at most 0.05 eV but for two reaction energies (0.13 and 0.28 eV), whose searches probably found different products. The other 2 weren't compared. RPBE has no dispersion term, so can put a state that dispersion binds, as it does a large adsorbed molecule, far too high. The methods' agreement is therefore also counted without it."], "members": [{"member": "0, (*N)₂(*NH)SiF, bond to *N (a back bond)", "note": "Its own record lists a doubt. In its adsorbed complex a proton is shared or has passed to a base.", "r²SCAN+rVV10": 1.43, "HSE06-D3(BJ)": 1.52, "rev-vdW-DF2": 1.45, "RPBE": 1.49}, {"member": "0, (*N)₂(*NH)SiF, bond to *NH (a back bond)", "note": "Its path reached no stable product. In its adsorbed complex a proton is shared or has passed to a base."}, {"member": "1, (*N)₂SiF₂, bond to *N (a back bond)", "note": "No path was found. In the surface after the step F106 lies 1.6 Å under Si62, where it may not get directly from the gas."}, {"member": "2, (*N)SiF₃, bond to *N (a back bond)", "note": "Its own record lists a doubt.", "r²SCAN+rVV10": 1.66, "HSE06-D3(BJ)": 1.73, "rev-vdW-DF2": 1.72, "RPBE": 1.89}], "agreement": {"margin": 0.03, "all methods but RPBE": {"on_each_member's_sign": {"agree": 2, "disagree": 0}, "on_each_pair's_order": {"agree": 1, "disagree": 0}}, "all methods": {"on_each_member's_sign": {"agree": 2, "disagree": 0}, "on_each_pair's_order": {"agree": 1, "disagree": 0}}, "HSE06-D3(BJ) against r²SCAN+rVV10": {"on_each_member's_sign": {"agree": 2, "disagree": 0}, "on_each_pair's_order": {"agree": 1, "disagree": 0}, "mean_difference": 0.08, "mean_absolute_difference_as_percent_of_the_mean_size": 5.2, "mean_absolute_difference_in_changes_between_members_as_percent_of_their_mean_size": 8.7}, "rev-vdW-DF2 against r²SCAN+rVV10": {"on_each_member's_sign": {"agree": 2, "disagree": 0}, "on_each_pair's_order": {"agree": 1, "disagree": 0}, "mean_difference": 0.04, "mean_absolute_difference_as_percent_of_the_mean_size": 2.6, "mean_absolute_difference_in_changes_between_members_as_percent_of_their_mean_size": 17.4}, "RPBE against r²SCAN+rVV10": {"on_each_member's_sign": {"agree": 2, "disagree": 0}, "on_each_pair's_order": {"agree": 1, "disagree": 0}, "mean_difference": 0.145, "mean_absolute_difference_as_percent_of_the_mean_size": 9.4, "mean_absolute_difference_in_changes_between_members_as_percent_of_their_mean_size": 73.9}}}, {"quantity": "the largest rise on the whole way from the reactants to the products, any desorption included, in eV", "methods_and_checks": ["Plane-wave PAW DFT on slabs in VASP 6.6.1, with no zero-point terms. A learned potential proposed the structures, r²SCAN+rVV10 converged them, and any other method is a single point on those. Where 17 saddles from the same search were set against experiments, mostly for small molecules on silicon and metals, r²SCAN+rVV10's energy from the gas was off by 0.38 eV on average (70% of their mean size), and too low in 16. Against seven measured activation energies of eliminations from silanes, halodisilanes and germanes in the gas, r²SCAN+rVV10 with zero-point terms was off by 0.18 eV on average (8%), and missed our mark on the changes between like reactions (0.28 eV off, or about 100% of their mean size). On those molecules ωB97M-V (7%) and CCSD(T) (5%) met our marks. The highest step of one atom's removal didn't predict the measured activation energies of eight whole etches of Si and SiO₂, and missed our mark. Three of those, all by halogens or their atoms, had a stage for which no path to a stable product was found, and the other five were off by 0.8 eV on average (about 80%). These checks, and any counts of repeated searches, are from calculations in our DFT code, another code. The quickest 26 of 28 steps that were searched afresh in both codes had the same sort of outcome, though in one a search found only a part of the path. Their r²SCAN+rVV10 barriers and other energies differed by a mean 0.018 eV (under 2%), and by at most 0.05 eV but for two reaction energies (0.13 and 0.28 eV), whose searches probably found different products. The other 2 weren't compared. RPBE has no dispersion term, so can put a state that dispersion binds, as it does a large adsorbed molecule, far too high. The methods' agreement is therefore also counted without it."], "members": [{"member": "0, (*N)₂(*NH)SiF, bond to *N (a back bond)", "note": "Its own record lists a doubt. In its adsorbed complex a proton is shared or has passed to a base.", "r²SCAN+rVV10": 1.43, "HSE06-D3(BJ)": 1.52, "rev-vdW-DF2": 1.45, "RPBE": 1.49}, {"member": "0, (*N)₂(*NH)SiF, bond to *NH (a back bond)", "note": "Its path reached no stable product. In its adsorbed complex a proton is shared or has passed to a base."}, {"member": "1, (*N)₂SiF₂, bond to *N (a back bond)", "note": "No path was found. In the surface after the step F106 lies 1.6 Å under Si62, where it may not get directly from the gas."}, {"member": "2, (*N)SiF₃, bond to *N (a back bond)", "note": "Its own record lists a doubt.", "r²SCAN+rVV10": 1.66, "HSE06-D3(BJ)": 1.73, "rev-vdW-DF2": 1.72, "RPBE": 1.89}], "agreement": {"margin": 0.03, "all methods but RPBE": {"on_each_member's_sign": {"agree": 2, "disagree": 0}, "on_each_pair's_order": {"agree": 1, "disagree": 0}}, "all methods": {"on_each_member's_sign": {"agree": 2, "disagree": 0}, "on_each_pair's_order": {"agree": 1, "disagree": 0}}, "HSE06-D3(BJ) against r²SCAN+rVV10": {"on_each_member's_sign": {"agree": 2, "disagree": 0}, "on_each_pair's_order": {"agree": 1, "disagree": 0}, "mean_difference": 0.08, "mean_absolute_difference_as_percent_of_the_mean_size": 5.2, "mean_absolute_difference_in_changes_between_members_as_percent_of_their_mean_size": 8.7}, "rev-vdW-DF2 against r²SCAN+rVV10": {"on_each_member's_sign": {"agree": 2, "disagree": 0}, "on_each_pair's_order": {"agree": 1, "disagree": 0}, "mean_difference": 0.04, "mean_absolute_difference_as_percent_of_the_mean_size": 2.6, "mean_absolute_difference_in_changes_between_members_as_percent_of_their_mean_size": 17.4}, "RPBE against r²SCAN+rVV10": {"on_each_member's_sign": {"agree": 2, "disagree": 0}, "on_each_pair's_order": {"agree": 1, "disagree": 0}, "mean_difference": 0.145, "mean_absolute_difference_as_percent_of_the_mean_size": 9.4, "mean_absolute_difference_in_changes_between_members_as_percent_of_their_mean_size": 73.9}}}, {"quantity": "the saddle's energy from the gas, in eV", "methods_and_checks": ["Plane-wave PAW DFT on slabs in VASP 6.6.1, with no zero-point terms. A learned potential proposed the structures, r²SCAN+rVV10 converged them, and any other method is a single point on those. Where 17 saddles from the same search were set against experiments, mostly for small molecules on silicon and metals, r²SCAN+rVV10's energy from the gas was off by 0.38 eV on average (70% of their mean size), and too low in 16. Against seven measured activation energies of eliminations from silanes, halodisilanes and germanes in the gas, r²SCAN+rVV10 with zero-point terms was off by 0.18 eV on average (8%), and missed our mark on the changes between like reactions (0.28 eV off, or about 100% of their mean size). On those molecules ωB97M-V (7%) and CCSD(T) (5%) met our marks. The highest step of one atom's removal didn't predict the measured activation energies of eight whole etches of Si and SiO₂, and missed our mark. Three of those, all by halogens or their atoms, had a stage for which no path to a stable product was found, and the other five were off by 0.8 eV on average (about 80%). These checks, and any counts of repeated searches, are from calculations in our DFT code, another code. The quickest 26 of 28 steps that were searched afresh in both codes had the same sort of outcome, though in one a search found only a part of the path. Their r²SCAN+rVV10 barriers and other energies differed by a mean 0.018 eV (under 2%), and by at most 0.05 eV but for two reaction energies (0.13 and 0.28 eV), whose searches probably found different products. The other 2 weren't compared. RPBE has no dispersion term, so can put a state that dispersion binds, as it does a large adsorbed molecule, far too high. The methods' agreement is therefore also counted without it."], "members": [{"member": "0, (*N)₂(*NH)SiF, bond to *N (a back bond)", "note": "Its own record lists a doubt. In its adsorbed complex a proton is shared or has passed to a base.", "r²SCAN+rVV10": 0.66, "HSE06-D3(BJ)": 0.81, "rev-vdW-DF2": 0.67, "RPBE": 1.09}, {"member": "0, (*N)₂(*NH)SiF, bond to *NH (a back bond)", "note": "Its path reached no stable product. In its adsorbed complex a proton is shared or has passed to a base."}, {"member": "1, (*N)₂SiF₂, bond to *N (a back bond)", "note": "No path was found. In the surface after the step F106 lies 1.6 Å under Si62, where it may not get directly from the gas."}, {"member": "2, (*N)SiF₃, bond to *N (a back bond)", "note": "Its own record lists a doubt.", "r²SCAN+rVV10": 0.82, "HSE06-D3(BJ)": 0.96, "rev-vdW-DF2": 0.92, "RPBE": 1.43}], "agreement": {"margin": 0.03, "all methods but RPBE": {"on_each_member's_sign": {"agree": 2, "disagree": 0}, "on_each_pair's_order": {"agree": 1, "disagree": 0}}, "all methods": {"on_each_member's_sign": {"agree": 2, "disagree": 0}, "on_each_pair's_order": {"agree": 1, "disagree": 0}}, "HSE06-D3(BJ) against r²SCAN+rVV10": {"on_each_member's_sign": {"agree": 2, "disagree": 0}, "on_each_pair's_order": {"agree": 1, "disagree": 0}, "mean_difference": 0.145, "mean_absolute_difference_as_percent_of_the_mean_size": 19.6, "mean_absolute_difference_in_changes_between_members_as_percent_of_their_mean_size": 6.3}, "rev-vdW-DF2 against r²SCAN+rVV10": {"on_each_member's_sign": {"agree": 2, "disagree": 0}, "on_each_pair's_order": {"agree": 1, "disagree": 0}, "mean_difference": 0.055, "mean_absolute_difference_as_percent_of_the_mean_size": 7.4, "mean_absolute_difference_in_changes_between_members_as_percent_of_their_mean_size": 56.3}, "RPBE against r²SCAN+rVV10": {"on_each_member's_sign": {"agree": 2, "disagree": 0}, "on_each_pair's_order": {"agree": 1, "disagree": 0}, "mean_difference": 0.52, "mean_absolute_difference_as_percent_of_the_mean_size": 70.3, "mean_absolute_difference_in_changes_between_members_as_percent_of_their_mean_size": 112.5}}}, {"quantity": "the adsorption energy, in eV", "methods_and_checks": ["Plane-wave PAW DFT on slabs in VASP 6.6.1, with no zero-point terms. A learned potential proposed the structures, r²SCAN+rVV10 converged them, and any other method is a single point on those. Where 17 saddles from the same search were set against experiments, mostly for small molecules on silicon and metals, r²SCAN+rVV10's energy from the gas was off by 0.38 eV on average (70% of their mean size), and too low in 16. Against seven measured activation energies of eliminations from silanes, halodisilanes and germanes in the gas, r²SCAN+rVV10 with zero-point terms was off by 0.18 eV on average (8%), and missed our mark on the changes between like reactions (0.28 eV off, or about 100% of their mean size). On those molecules ωB97M-V (7%) and CCSD(T) (5%) met our marks. The highest step of one atom's removal didn't predict the measured activation energies of eight whole etches of Si and SiO₂, and missed our mark. Three of those, all by halogens or their atoms, had a stage for which no path to a stable product was found, and the other five were off by 0.8 eV on average (about 80%). These checks, and any counts of repeated searches, are from calculations in our DFT code, another code. The quickest 26 of 28 steps that were searched afresh in both codes had the same sort of outcome, though in one a search found only a part of the path. Their r²SCAN+rVV10 barriers and other energies differed by a mean 0.018 eV (under 2%), and by at most 0.05 eV but for two reaction energies (0.13 and 0.28 eV), whose searches probably found different products. The other 2 weren't compared. RPBE has no dispersion term, so can put a state that dispersion binds, as it does a large adsorbed molecule, far too high. The methods' agreement is therefore also counted without it."], "members": [{"member": "0, (*N)₂(*NH)SiF, bond to *N (a back bond)", "note": "Its own record lists a doubt. In its adsorbed complex a proton is shared or has passed to a base.", "r²SCAN+rVV10": -0.78, "HSE06-D3(BJ)": -0.71, "rev-vdW-DF2": -0.78, "RPBE": -0.4}, {"member": "0, (*N)₂(*NH)SiF, bond to *NH (a back bond)", "note": "Its own record lists a doubt. In its adsorbed complex a proton is shared or has passed to a base.", "r²SCAN+rVV10": -0.78, "HSE06-D3(BJ)": -0.71, "rev-vdW-DF2": -0.78, "RPBE": -0.4}, {"member": "2, (*N)SiF₃, bond to *N (a back bond)", "note": "Its own record lists a doubt.", "r²SCAN+rVV10": -0.84, "HSE06-D3(BJ)": -0.76, "rev-vdW-DF2": -0.8, "RPBE": -0.46}], "agreement": {"margin": 0.03, "all methods but RPBE": {"on_each_member's_sign": {"agree": 3, "disagree": 0}, "on_each_pair's_order": {"agree": 0, "disagree": 0, "too_close_to_tell": 3}}, "all methods": {"on_each_member's_sign": {"agree": 3, "disagree": 0}, "on_each_pair's_order": {"agree": 0, "disagree": 0, "too_close_to_tell": 3}}, "HSE06-D3(BJ) against r²SCAN+rVV10": {"on_each_member's_sign": {"agree": 3, "disagree": 0}, "on_each_pair's_order": {"agree": 2, "disagree": 0, "too_close_to_tell": 1}, "mean_difference": 0.0733, "mean_absolute_difference_as_percent_of_the_mean_size": 9.2, "mean_absolute_difference_in_changes_between_members_as_percent_of_their_mean_size": 16.7}, "rev-vdW-DF2 against r²SCAN+rVV10": {"on_each_member's_sign": {"agree": 3, "disagree": 0}, "on_each_pair's_order": {"agree": 0, "disagree": 0, "too_close_to_tell": 3}, "mean_difference": 0.0133, "mean_absolute_difference_as_percent_of_the_mean_size": 1.7, "mean_absolute_difference_in_changes_between_members_as_percent_of_their_mean_size": 66.7}, "RPBE against r²SCAN+rVV10": {"on_each_member's_sign": {"agree": 3, "disagree": 0}, "on_each_pair's_order": {"agree": 2, "disagree": 0, "too_close_to_tell": 1}, "mean_difference": 0.38, "mean_absolute_difference_as_percent_of_the_mean_size": 47.5, "mean_absolute_difference_in_changes_between_members_as_percent_of_their_mean_size": 0.0}}}, {"quantity": "the reaction energy, in eV", "methods_and_checks": ["Plane-wave PAW DFT on slabs in VASP 6.6.1, with no zero-point terms. A learned potential proposed the structures, r²SCAN+rVV10 converged them, and any other method is a single point on those. Where 17 saddles from the same search were set against experiments, mostly for small molecules on silicon and metals, r²SCAN+rVV10's energy from the gas was off by 0.38 eV on average (70% of their mean size), and too low in 16. Against seven measured activation energies of eliminations from silanes, halodisilanes and germanes in the gas, r²SCAN+rVV10 with zero-point terms was off by 0.18 eV on average (8%), and missed our mark on the changes between like reactions (0.28 eV off, or about 100% of their mean size). On those molecules ωB97M-V (7%) and CCSD(T) (5%) met our marks. The highest step of one atom's removal didn't predict the measured activation energies of eight whole etches of Si and SiO₂, and missed our mark. Three of those, all by halogens or their atoms, had a stage for which no path to a stable product was found, and the other five were off by 0.8 eV on average (about 80%). These checks, and any counts of repeated searches, are from calculations in our DFT code, another code. The quickest 26 of 28 steps that were searched afresh in both codes had the same sort of outcome, though in one a search found only a part of the path. Their r²SCAN+rVV10 barriers and other energies differed by a mean 0.018 eV (under 2%), and by at most 0.05 eV but for two reaction energies (0.13 and 0.28 eV), whose searches probably found different products. The other 2 weren't compared. RPBE has no dispersion term, so can put a state that dispersion binds, as it does a large adsorbed molecule, far too high. The methods' agreement is therefore also counted without it."], "members": [{"member": "0, (*N)₂(*NH)SiF, bond to *N (a back bond)", "note": "Its own record lists a doubt. In its adsorbed complex a proton is shared or has passed to a base. It's to the lowest product found, which is at another bond or site than the path. The path's own is -1.39 eV in r²SCAN+rVV10.", "r²SCAN+rVV10": -2.25, "HSE06-D3(BJ)": -2.11, "rev-vdW-DF2": -1.89, "RPBE": -1.71}, {"member": "0, (*N)₂(*NH)SiF, bond to *NH (a back bond)", "note": "Its path reached no stable product. In its adsorbed complex a proton is shared or has passed to a base."}, {"member": "1, (*N)₂SiF₂, bond to *N (a back bond)", "note": "Its own record lists a doubt. In the surface after the step F106 lies 1.6 Å under Si62, where it may not get directly from the gas. The last earlier step costs about 1 eV or more in r²SCAN+rVV10, and the values here include the relief of any strain that it left.", "r²SCAN+rVV10": -1.02, "HSE06-D3(BJ)": -0.94, "rev-vdW-DF2": -0.65, "RPBE": -0.15}, {"member": "2, (*N)SiF₃, bond to *N (a back bond)", "note": "Its own record lists a doubt.", "r²SCAN+rVV10": -0.77, "HSE06-D3(BJ)": -0.66, "rev-vdW-DF2": -0.8, "RPBE": -1.4}], "agreement": {"margin": 0.03, "all methods but RPBE": {"on_each_member's_sign": {"agree": 3, "disagree": 0}, "on_each_pair's_order": {"agree": 2, "disagree": 1}}, "all methods": {"on_each_member's_sign": {"agree": 3, "disagree": 0}, "on_each_pair's_order": {"agree": 2, "disagree": 1}}, "HSE06-D3(BJ) against r²SCAN+rVV10": {"on_each_member's_sign": {"agree": 3, "disagree": 0}, "on_each_pair's_order": {"agree": 3, "disagree": 0}, "mean_difference": 0.11, "mean_absolute_difference_as_percent_of_the_mean_size": 8.2, "mean_absolute_difference_in_changes_between_members_as_percent_of_their_mean_size": 4.1}, "rev-vdW-DF2 against r²SCAN+rVV10": {"on_each_member's_sign": {"agree": 3, "disagree": 0}, "on_each_pair's_order": {"agree": 2, "disagree": 1}, "mean_difference": 0.233, "mean_absolute_difference_as_percent_of_the_mean_size": 18.8, "mean_absolute_difference_in_changes_between_members_as_percent_of_their_mean_size": 27.0}, "RPBE against r²SCAN+rVV10": {"on_each_member's_sign": {"agree": 3, "disagree": 0}, "on_each_pair's_order": {"agree": 2, "disagree": 1}, "mean_difference": 0.26, "mean_absolute_difference_as_percent_of_the_mean_size": 50.5, "mean_absolute_difference_in_changes_between_members_as_percent_of_their_mean_size": 101.4}}}]}